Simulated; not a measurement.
{"material": "amorphous As₃₅Ge₁₅Se₅₀", "nominal_atomic_percent": {"As": 35.0, "Ge": 15.0, "Se": 50.0}, "how_its_cells_were_made": "A learned potential (a NEP) cooled 6 melts of about 100 atoms (starting temperature 1200 K) at 0.7 K/ps, under 0.3 GPa, and another, PET-MAD, annealed them. VASP, in r²SCAN+rVV10 without spin, then relaxed each glass's atoms and volume at 0 K. The melts were cooled under a load, which was chosen to bring six trial glasses near their measured densities. So fast a quench leaves more disorder than a real glass has, and the composition may really crystallise or unmix.", "cell": "Number 1 of 6. One cell's values scatter about the glass's.", "atoms_in_the_cell": {"As": 34, "Ge": 15, "Se": 49}, "structure": {"method": "A learned potential's quench, last relaxed in r²SCAN+rVV10 by our DFT code.", "cubic_cell_side_angstrom": 14.058, "positions_angstrom": {"As": [[9.4, 4.7, 7.29], [12.38, 10.69, 14.06], [8.29, 10.11, 10.4], [5.63, 11.41, 4.81], [11.91, 11.08, 5.83], [3.22, 12.47, 2.38], [6.9, 2.83, 2.41], [8.64, 1.95, 12.05], [0.77, 3.85, 5.43], [13.94, 3.42, 10.59], [5.48, 8.98, 12.28], [5.38, 2.26, 10.28], [1.08, 6.53, 9.04], [7.97, 8.92, 12.57], [4.5, 5.73, 2.94], [3.25, 3.09, 3.86], [11.37, 4.67, 5.74], [4.73, 9.4, 3.62], [4.61, 4.7, 5.18], [3.52, 12.16, 5.97], [13.24, 7.01, 0.75], [1.2, 0.39, 6.78], [0.82, 10.48, 0.47], [11.33, 9.76, 2.08], [6.19, 10.16, 6.92], [11.56, 13.52, 6.45], [13.15, 0.33, 8.13], [10.13, 1.5, 1.32], [1.61, 13.69, 13.39], [13.51, 8.71, 2.52], [11.67, 7.06, 5.94], [11.52, 11.86, 3.46], [7.3, 0.69, 10.39], [4.6, 3.54, 1.79]], "Ge": [[8.7, 3.84, 10.54], [4.48, 1.36, 8.12], [12.84, 2.17, 13.86], [1.09, 9.22, 6.43], [1.58, 6.18, 12.33], [6.58, 6.73, 2.11], [4.09, 8.37, 9.47], [5.77, 1.54, 6.0], [8.42, 0.05, 3.88], [13.45, 6.95, 4.21], [8.42, 11.95, 12.05], [7.71, 5.2, 13.63], [1.74, 2.81, 12.05], [11.24, 12.11, 9.91], [8.52, 8.04, 6.45]], "Se": [[6.74, 3.52, 4.96], [10.72, 9.83, 10.19], [10.01, 13.3, 8.25], [9.11, 11.91, 3.35], [4.02, 10.4, 1.51], [13.79, 4.7, 3.4], [13.39, 5.4, 11.86], [1.71, 11.48, 12.47], [8.29, 10.81, 0.04], [3.72, 13.9, 0.52], [6.16, 7.77, 6.4], [5.72, 7.1, 10.78], [9.13, 5.79, 11.84], [12.23, 0.29, 1.09], [5.72, 6.47, 13.94], [11.15, 3.6, 0.71], [8.63, 10.34, 6.83], [3.02, 6.11, 7.94], [8.7, 5.68, 1.71], [2.56, 0.68, 11.4], [0.81, 12.35, 1.96], [10.43, 13.22, 11.87], [0.17, 11.09, 5.24], [0.07, 1.55, 4.95], [3.28, 4.58, 11.83], [3.17, 10.05, 7.27], [6.86, 2.98, 13.35], [4.92, 10.53, 10.55], [13.8, 8.5, 8.16], [6.64, 0.44, 2.33], [13.24, 4.37, 7.22], [6.68, 4.01, 9.23], [1.88, 8.09, 10.94], [12.36, 8.48, 13.1], [3.91, 0.93, 4.6], [9.45, 6.9, 8.31], [9.74, 7.45, 4.49], [4.45, 13.02, 8.1], [1.62, 7.39, 4.99], [6.48, 13.33, 12.14], [1.62, 6.94, 0.5], [10.06, 1.75, 3.74], [7.55, 14.05, 6.12], [1.0, 2.82, 0.27], [2.25, 2.26, 7.95], [6.98, 8.93, 2.85], [12.48, 1.8, 11.54], [10.54, 3.59, 9.07], [13.54, 12.41, 9.48]]}}, "density": {"method": "The volume that VASP's r²SCAN+rVV10 gave after the learned potential's quench.", "known_error": "It was about 4% under the measured density in 32 chalcogenide glasses and films.", "g_per_cm3": 4.49}, "thermal_conductivity": {"method": "Calculated by the harmonic theory of Allen and Feldman, in r²SCAN+rVV10 without spin, by our plane-wave PAW DFT code. That relaxed the cell's atoms again at its volume, to 0.003 eV/Å, and found its force constants by perturbation theory, at 300 eV and Γ. They were interpolated to 4×4×4 wavevectors, with the long-ranged forces of the Born charges. A mode's diffusivity sums its couplings to the others by the heat flux, and we gave that sum's delta function a Gaussian's standard deviation of 0.43 meV, which is four spacings of the lower half of the modes. The modes have Bose–Einstein statistics, and the structure is frozen at every temperature. Anharmonicity, the long free paths of sound waves, any electrons' heat and a film's interfaces are left out.", "known_error": "It usually reads low, and it failed its check on changes. For about 35 chalcogenide glasses and films at room temperature, it gave a median of about 0.75 of the measured value, and 0.6 to 1.15 for eight in ten. Most bulk selenides read about 0.7, as did Ge₂Sb₂Te₅, the best-measured film, while one laboratory's films and two Te-rich glasses mostly read high. It followed the changes among bulk Ge–Ga–Se glasses, but among like tellurides it did worse than assuming none. Other temperatures are unchecked, and many such glasses soften or crystallise below 600 K.", "at_300_k_w_per_m_k": 0.155, "along_x_y_and_z_at_300_k_w_per_m_k": [0.149, 0.169, 0.148], "by_temperature_w_per_m_k": {"100 K": 0.139, "150 K": 0.148, "200 K": 0.152, "250 K": 0.154, "300 K": 0.155, "400 K": 0.157, "500 K": 0.157, "600 K": 0.158}}, "dielectric_response": {"method": "Perturbation theory in r²SCAN+rVV10 by our DFT code, on one shifted k-point, with the ions' part from the harmonic modes at Γ. One soft mode can dominate that part in a cell.", "known_error": "These weren't checked against measurements, and defect levels in a quenched cell's gap can inflate them. In 99 chalcogenide cells the electronic constant was a median 6% above that of a method in VASP, and the static one 9%. In this cell, the program warned that the k-points may be too few for this response.", "electronic_dielectric_constant": 8.49, "static_dielectric_constant": 11.6, "mean_born_charges_e": {"As": 0.87, "Ge": 2.34, "Se": -1.32}}, "run_times": ["r²SCAN+rVV10 relaxation, perturbation theory with a field and Allen–Feldman sums in our DFT code (98 atoms): 906 s on 16 vCPUs (AMD EPYC)."]}